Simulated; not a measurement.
{"formula": "BaCO3", "space_group": "C2/m", "property": "Bader charges", "method": {"name": "r²SCAN, with Bader's analysis of the density", "program": "our DFT code", "known_error": "In our tests on over 100 crystals, our DFT code's and VASP's mean charges of an element differed by 0.01 e in the median, and by about 0.3 e at most, in perchlorates, where our DFT code's match a calculation with all the electrons."}, "notes": ["A Bader charge is not an oxidation state: in a salt it's usually smaller, and in an alloy it also counts how the atoms share the space.", "Our own script averages the atoms' charges, and gives any maximum of the density on a bond between two like atoms of a non-metal or metalloid to those atoms.", "The remaining notes are on the crystal's structure and ground state.", "The gap in r²SCAN is typically 20 to 30% too narrow, by our tests."], "values": {"mean_charges_e": {"Ba": 1.69, "C": 2.33, "O": -1.34}, "mean_basin_volumes_Å3": {"Ba": 24.9, "C": 3.5, "O": 16.3}}, "structure": {"cell": {"a": 7.396, "b": 5.282, "c": 8.914, "beta": 115.69}, "sites": [["Ba", "2a", 0, 0, 0], ["Ba", "2d", 0, 0.5, 0.5], ["C", "4i", 0.1892, 0, 0.7329], ["O", "4i", 0.2107, 0, 0.5983], ["O", "8j", 0.1755, 0.2113, 0.8007]], "relaxed_in": "r²SCAN", "starting_structure": "a calculated one from the Materials Project"}, "ground_state": {"method": "r²SCAN", "program": "our DFT code", "energy_above_hull_meV_per_atom": 34, "magnetic_order": "none"}, "notes_on_the_results": {"notes": ["The remaining notes are on the crystal's structure and ground state.", "The crystal lies 34 meV per atom above another structure of this formula, a measured one (COD 9013804) in space group Pnma."]}, "run_times": {"this_property": ["Our DFT code, r²SCAN single point with Bader charges (10 atoms, 300 k-points): 12 s on 4 vCPUs (AMD EPYC)."]}}